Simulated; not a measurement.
{"subject": "Segregation of Se to the coincidence interface of Cu(111) with Ru(0001)", "series": ["Guests at the coincidence interface of Cu(111) with Ru(0001), in which the guest changes", "Se at the interfaces of Cu (fcc), in which the other material or the faces that meet changes"], "method": "Plane-wave PAW r²SCAN, at a cutoff of 450 eV, with no spin–orbit coupling, zero-point energy or entropy. The periodic cell has 139 sites and one guest for every 0.72 nm² of the interface, 9.1 Å from its images. Its size is fixed, and its second interface, whose atoms are held, is 14.7 Å away across the Cu. The learned potential PET-MAD proposed forms at the interface from 25 starts. r²SCAN relaxed 7 of those forms, mostly the likeliest to be lowest. The perfect crystal, in a cell of 108 sites, was searched likewise. The starts had the guest both on sites and in holes, and an atom that it replaces goes to the perfect crystal. A guest beside a vacancy wasn't tried, and a large one may lie lower there. Nor was it tried on the sites of the Ru or inside that, where it may lie lower. Relaxations ran to 0.015 eV/Å, looser than the program's default, on 6 k-points with a Gaussian smearing of 0.25 eV. Each energy is a single point on 35 k-points, at a smearing of 0.15 eV, with a search for lower electronic states, extrapolated to no smearing. In those the program solves a few k-points and interpolates to the rest, which isn't its default, and the search's trials take a coarser mesh. The other cells' meshes are about as dense. The other methods are such single points on r²SCAN's lowest structures, scaled to their own volume of Cu: PBEsol (360 eV, lengths × 0.9964) and RPBE (360 eV, lengths × 1.0269). Neighbours are an element's atoms up to 1.25 times as far as its nearest. A segregation energy is a form's energy less that of the guest's lowest form in the perfect crystal, so a negative one means that the interface binds it. Whether the guest would dissolve or precipitate isn't tested.", "known_errors": "In our tests on 6 cases at interfaces, twice the area moved the lowest segregation energy by 0.04 eV on average (8% of the mean size, and at most 0.11 eV), and the change in the work of separation by 0.07 eV on average (8% of the mean size, and at most 0.18 eV). Harder searches on other potentials found a form over 0.05 eV lower, in the bulk or at the interface, in none of 20 random cases, and on the faces in 4 of 20. None of those tests had a compound wire or SiO2. ", "lab_check": "Too few measurements could be compared to pass or fail our segregation energies at interfaces. Against the only one, a loosely measured enthalpy at Al's interface with Al₂O₃, r²SCAN bound the guest too weakly, by 57% of the measured size.", "clean_interface": {"method": "r²SCAN", "surface_cells_of_wire_and_partner": [13, 12], "angle_between_their_shortest_lattice_vectors_deg": 16.1, "wire_strain_percent": 0, "partner_principal_strains_percent": [-2.7, -2.7], "wire_thickness_A": 14.7, "partner_thickness_A": 8.7, "wire_atoms_in_a_full_layer": 13, "wire_atoms_added_at_the_interface": 0, "wires_outer_layers": [{"atoms": 13, "spacing_from_the_partners_first_layer_A": 2.29}], "pairs_across_the_interface": {"Cu-Ru": {"shortest_A": 2.47, "within_3.34_A": {"pairs_per_nm2": 58.4, "mean_A": 2.85}}}, "work_of_separation_J_m2": 3.27, "work_of_parting_one_layer_within_the_wire_J_m2": 3.22, "found_by": "learned potentials' searches over translations and the number of the wire's atoms, with the lowest forms relaxed in r²SCAN. The orientation and termination were chosen, and the interface was kept sharp."}, "in_the_perfect_crystal": [{"form": "in place of Cu", "r²SCAN": {"site_without_the_guest": {"neighbours": "12 Cu at a mean 2.53 Å", "Voronoi_volume_A3": 11.4}, "guest_to_neighbours_A": {"Cu": [2.59, 2.59, 2.59, 2.59, 2.59, 2.59, 2.59, 2.59, 2.59, 2.59, 2.6, 2.6]}, "guest_Voronoi_volume_A3": 12.3, "largest_move_of_the_host_A": 0.07, "guest_Bader_charge_e": -0.54}}], "at_the_interface": [{"form": "in place of Cu, 1.2 Å from the plane (the roomiest site)", "such_places_per_nm2": 4.17, "r²SCAN": {"site_without_the_guest": {"neighbours": "9 Cu at a mean 2.52 Å and 1 Ru at a mean 2.47 Å", "Voronoi_volume_A3": 12.2}, "guest_to_neighbours_A": {"Ru": [2.45], "Cu": [2.46, 2.5, 2.51, 2.56, 2.58, 2.62, 2.65, 2.73, 2.75]}, "guest_Voronoi_volume_A3": 13.1, "largest_move_of_the_host_A": 0.18, "guest_Bader_charge_e": -0.46, "segregation_energy_eV": -0.43}}, {"form": "in place of Cu, 1.1 Å from the plane", "such_places_per_nm2": 4.17, "r²SCAN": {"site_without_the_guest": {"neighbours": "9 Cu at a mean 2.53 Å and 3 Ru at a mean 2.80 Å", "Voronoi_volume_A3": 12.2}, "guest_to_neighbours_A": {"Cu": [2.41, 2.5, 2.54, 2.57, 2.58, 2.65, 2.78, 2.8, 2.83], "Ru": [2.44, 2.83]}, "guest_Voronoi_volume_A3": 13.0, "largest_move_of_the_host_A": 0.26, "guest_Bader_charge_e": -0.46, "segregation_energy_eV": -0.36}}, {"form": "in place of Cu, 1.1 Å from the plane", "such_places_per_nm2": 4.17, "r²SCAN": {"site_without_the_guest": {"neighbours": "9 Cu at a mean 2.54 Å and 3 Ru at a mean 2.73 Å", "Voronoi_volume_A3": 12.2}, "guest_to_neighbours_A": {"Cu": [2.43, 2.57, 2.6, 2.66, 2.68, 2.73, 2.73, 2.76, 2.84], "Ru": [2.46, 2.62, 2.75]}, "guest_Voronoi_volume_A3": 13.1, "largest_move_of_the_host_A": 0.1, "guest_Bader_charge_e": -0.45, "segregation_energy_eV": -0.32}}, {"form": "in place of Cu, 1.1 Å from the plane", "such_places_per_nm2": 4.17, "r²SCAN": {"site_without_the_guest": {"neighbours": "9 Cu at a mean 2.54 Å and 3 Ru at a mean 2.81 Å", "Voronoi_volume_A3": 12.2}, "guest_to_neighbours_A": {"Cu": [2.46, 2.49, 2.51, 2.57, 2.64, 2.7, 2.76, 2.78, 2.79], "Ru": [2.47, 2.62]}, "guest_Voronoi_volume_A3": 12.9, "largest_move_of_the_host_A": 0.17, "guest_Bader_charge_e": -0.46, "segregation_energy_eV": -0.3}}, {"form": "in place of Cu, 1.1 Å from the plane", "such_places_per_nm2": 1.39, "r²SCAN": {"site_without_the_guest": {"neighbours": "9 Cu at a mean 2.54 Å and 3 Ru at a mean 2.68 Å", "Voronoi_volume_A3": 12.0}, "guest_to_neighbours_A": {"Cu": [2.53, 2.56, 2.56, 2.67, 2.68, 2.68, 2.78, 2.78, 2.79], "Ru": [2.55, 2.56, 2.58]}, "guest_Voronoi_volume_A3": 12.9, "largest_move_of_the_host_A": 0.12, "guest_Bader_charge_e": -0.47, "segregation_energy_eV": -0.25}}, {"form": "in place of Cu, 3.2 Å from the plane", "such_places_per_nm2": 4.17, "r²SCAN": {"site_without_the_guest": {"neighbours": "12 Cu at a mean 2.53 Å", "Voronoi_volume_A3": 11.4}, "guest_to_neighbours_A": {"Cu": [2.53, 2.56, 2.56, 2.57, 2.58, 2.58, 2.59, 2.61, 2.63, 2.63, 2.63, 2.65]}, "guest_Voronoi_volume_A3": 12.3, "largest_move_of_the_host_A": 0.1, "guest_Bader_charge_e": -0.54, "segregation_energy_eV": -0.06}}, {"form": "in place of Cu, 3.3 Å from the plane (the tightest site)", "such_places_per_nm2": 1.39, "r²SCAN": {"site_without_the_guest": {"neighbours": "12 Cu at a mean 2.52 Å", "Voronoi_volume_A3": 11.3}, "guest_to_neighbours_A": {"Cu": [2.56, 2.56, 2.56, 2.56, 2.57, 2.58, 2.58, 2.58, 2.59, 2.62, 2.62, 2.63]}, "guest_Voronoi_volume_A3": 12.2, "largest_move_of_the_host_A": 0.09, "guest_Bader_charge_e": -0.53, "segregation_energy_eV": 0.04}}], "lowest_form": {"segregation_energy_eV": {"r²SCAN": -0.43, "PBEsol": -0.44, "RPBE": -0.42}, "agreement": "The methods agree on the sign. In r²SCAN, PBEsol and RPBE the interface binds the guest. They span 0.02 eV, or 5% of the largest."}, "cohesion": {"method": "The cell is parted between its two materials by 13 Å of vacuum, with a dipole correction, and relaxed. The change in the work of separation is the guest's energy on the faces less that in its lowest form at the interface (Rice and Wang's measure), so a positive one strengthens it and a negative one embrittles it. This is ideal brittle parting, with no plasticity, and it matters only as far as the guest gathers there. r²SCAN relaxed 5 of the potential's forms on the faces. The two materials stay joined at the cell's second interface.", "lab_check": "This sort missed its lab check, of the sign of a guest's effect on adhesion. With the guest in the lowest form that counted on either face, r²SCAN (in some cases r²SCAN+rVV10) had the right sign in 12 of 13 cases where it lowers a measured adhesion, and in 6 of 11 where it raises one (3 of 11 before we found values on oxides' faces unsound, and stopped counting them). With the guest kept on the wire's face those were 9 of 13 and 9 of 11. Most of the measurements are loose, and a bare face can be far more reactive than a real one.", "doubts": ["Some of these results are doubtful; see the notes after them."], "with_the_guest_on_the_face_of_the_wire": {"form": "added, 1.8 Å beyond the outermost plane of the face of Cu", "r²SCAN": {"guest_to_neighbours_A": {"Cu": [2.34, 2.34, 2.34]}, "largest_move_of_the_host_A": 0.12, "guest_Bader_charge_e": -0.49, "change_in_work_function_eV": 0.2, "segregation_energy_eV": -2.35}, "change_in_work_of_separation_eV_per_guest": {"r²SCAN": -1.92, "PBEsol": -1.59, "RPBE": -1.57}, "at_this_coverage": {"r²SCAN": {"J_m2": -0.43, "percent_of_the_clean_work": -13.1}}, "agreement": "The methods agree on the sign. In r²SCAN, PBEsol and RPBE it lowers the work of this parting, which isn't the easiest. They span 0.35 eV, or 18% of the largest."}, "with_the_guest_on_the_face_of_the_other_material": {"form": "added, 1.9 Å beyond the outermost plane of the face of Ru", "r²SCAN": {"guest_to_neighbours_A": {"Ru": [2.44, 2.44, 2.44]}, "largest_move_of_the_host_A": 0.09, "guest_Bader_charge_e": -0.32, "change_in_work_function_eV": -0.08, "segregation_energy_eV": -3.31}, "change_in_work_of_separation_eV_per_guest": {"r²SCAN": -2.88, "PBEsol": -2.67, "RPBE": -2.65}, "at_this_coverage": {"r²SCAN": {"J_m2": -0.64, "percent_of_the_clean_work": -19.6}}, "agreement": "The methods agree on the sign. In r²SCAN, PBEsol and RPBE it lowers the work of separation of the interface. They span 0.23 eV, or 8% of the largest."}, "notes_on_the_results": {"doubts": ["The clean Cu parts more easily within itself, so this isn't where the joint would break, and its own atoms may also gain by staying on the other face."]}}, "structure": {"about": "The lowest form at the interface, relaxed in r²SCAN, in Å, from the guest outwards. The interface is normal to z.", "cell": [[8.849, 2.189, 0.0], [-6.32, 6.568, 0.0], [0.0, 0.0, 23.36]], "atoms": "Se 0.00 0.00 0.00; Ru -0.37 0.43 2.38; Cu 1.26 -2.11 0.06; Cu 2.48 0.26 -0.02; Cu -0.15 -1.41 -2.08; Cu 1.14 0.89 -2.11; Cu -1.41 -2.16 0.08; Cu 1.01 2.42 -0.05; Cu -1.44 0.85 -2.05; Cu -1.53 2.26 0.03; Cu -2.75 0.06 0.06; Ru 0.25 -2.14 2.39; Ru 2.16 -0.35 2.39; Cu 2.40 -1.33 -2.04; Ru -2.29 -1.39 2.37; Cu -2.68 -1.36 -2.02; Ru 1.58 2.24 2.37; Cu -0.21 3.06 -2.06; Ru -2.89 1.18 2.34; Ru -0.96 3.00 2.35; Cu 3.67 -2.01 0.08; Cu 1.11 -3.55 -2.00; Cu 1.11 -0.62 -4.10; Cu 3.68 0.89 -2.05; Cu -1.44 -3.56 -2.01; Cu -1.41 -0.62 -4.09; Cu 2.37 3.05 -2.04; Cu -0.16 1.57 -4.11; Cu -3.93 0.86 -2.00; Cu -2.71 3.06 -2.00; Cu -3.95 2.30 0.11; Ru 0.69 -0.67 4.47; Ru 2.79 -2.88 2.34; Ru -1.84 0.06 4.48; Ru 0.06 1.90 4.46; Ru -1.59 -3.94 2.36; Cu 4.92 0.17 0.10; Cu -0.16 -2.84 -4.09; Cu 2.39 1.58 -4.11; Cu -2.68 1.59 -4.08; Ru -1.21 -2.50 4.49; Ru 2.60 1.15 4.46; Cu -5.29 0.24 0.06; Ru 4.70 -1.07 2.36; Ru -4.78 -0.71 2.35; Cu 4.89 -1.32 -2.00; Cu 2.36 -2.81 -4.08; Cu 3.64 -0.61 -4.09; Cu -2.68 -2.82 -4.07; Cu 1.10 3.75 -4.09; Ru 1.32 -3.23 4.47; Ru 3.23 -1.41 4.47; Cu -3.92 -0.61 -4.09; Ru -2.46 2.62 4.47; Ru -3.73 -1.77 4.49; Ru -5.39 1.86 2.34; Cu -0.16 0.10 -6.16; Ru -4.36 0.78 4.47; Cu 6.08 -2.08 0.10; Cu 1.10 -2.10 -6.15; Cu 2.37 0.09 -6.16; Ru -0.35 0.43 6.61; Cu -1.42 -2.09 -6.13; Cu 1.11 2.29 -6.16; Cu -2.67 0.11 -6.15; Cu -1.42 2.30 -6.15; Cu -5.20 1.57 -4.09; Cu -6.51 2.35 0.08; Cu 4.88 -2.79 -4.09; Ru 2.16 -0.30 6.61; Ru 0.27 -2.13 6.63; Ru 1.53 2.25 6.61; Ru -2.25 -1.39 6.65; Ru -2.88 1.16 6.63; Ru -0.99 2.98 6.63; Cu 3.62 -2.09 -6.15; Ru 5.75 -2.12 4.49; Cu -3.95 2.29 -6.15; Ru 2.80 -2.85 6.63; Cu 4.91 0.10 -6.14; Ru -1.63 -3.96 6.65; Cu -5.20 0.10 -6.15; Ru 4.69 -1.02 6.65; Ru -4.79 -0.66 6.63; Cu -0.17 -1.37 -8.21; Cu 1.11 0.82 -8.22; Ru -6.89 1.52 4.46; Cu -1.42 0.85 -8.21; Cu 2.35 -1.38 -8.21; Cu -2.68 -1.36 -8.18; Cu -0.15 3.01 -8.20; Ru -5.42 1.88 6.63; Ru 0.72 -0.68 8.74; Ru -1.80 0.06 8.74; Ru 0.03 1.88 8.74; Cu 6.16 -2.09 -6.14; Cu 3.64 0.81 -8.20; Cu 1.11 -3.57 -8.22; Cu -1.41 -3.56 -8.18; Cu 2.39 3.00 -8.21; Cu -3.94 0.82 -8.22; Cu -2.69 3.02 -8.22; Ru -1.18 -2.53 8.73; Ru 2.59 1.19 8.74; Cu -6.47 2.28 -6.14; Ru 3.21 -1.36 8.74; Ru 1.32 -3.24 8.75; Ru -2.49 2.64 8.75; Cu 4.89 -1.37 -8.18; Ru -3.71 -1.71 8.73; Ru -4.34 0.81 8.75; Cu -1.44 -0.60 -10.24; Cu 1.08 -0.64 -10.28; Cu -0.13 1.56 -10.28; Cu -0.16 -2.82 -10.25; Ru 5.70 -2.12 8.73; Cu 2.38 1.51 -10.28; Cu -2.68 1.56 -10.30; Cu 3.60 -0.69 -10.24; Cu -2.68 -2.84 -10.19; Cu 2.35 -2.85 -10.30; Cu 1.16 3.72 -10.24; Cu -0.21 0.12 10.99; Cu -3.96 -0.67 -10.25; Cu 2.36 -0.01 10.99; Ru -6.92 1.50 8.74; Cu 1.09 -2.06 11.01; Cu 1.18 2.28 10.99; Cu -1.35 2.24 11.01; Cu -2.82 0.06 11.03; Cu -1.50 -2.01 11.13; Cu -5.19 1.53 -10.30; Cu 4.92 -2.84 -10.25; Cu 3.71 -2.24 11.03; Cu -3.95 2.26 10.97; Cu 4.85 -0.06 11.13; Cu -5.25 0.02 11.01; Cu 6.30 -2.11 11.13; Cu -6.41 2.38 11.03"}, "run_times": ["relaxations with the learned potential PET-MAD, which propose the guest's sites, 3 runs (108 to 139 atoms): 74 to 309 s each on 16 vCPUs (AMD EPYC, Intel Xeon).", "r²SCAN relaxation, 14 runs (108 to 139 atoms): 95 to 623 s each on 8 vCPUs (AMD EPYC, Intel Xeon).", "r²SCAN single point, with a search for lower electronic states, in the DFT code, 3 runs (108 to 139 atoms): 354 to 867 s each on 16 vCPUs (AMD EPYC).", "PBEsol stresses of the perfect crystal, for its lattice, in the DFT code (1 atoms): 4 s on 16 vCPUs (AMD EPYC).", "PBEsol single point, with a search for lower electronic states, in the DFT code, 2 runs (108 atoms): 319 to 349 s each on 8 vCPUs (AMD EPYC).", "RPBE stresses of the perfect crystal, for its lattice, in the DFT code (1 atoms): 5 s on 16 vCPUs (AMD EPYC).", "RPBE single point, with a search for lower electronic states, in the DFT code, 2 runs (108 atoms): 454 to 466 s each on 8 vCPUs (AMD EPYC).", "r²SCAN single point, with a search for lower electronic states, in the DFT code, 12 runs (139 to 140 atoms): 60 to 97 s each on one H100.", "PBEsol single point, with a search for lower electronic states, in the DFT code (139 atoms): 783 s on 16 vCPUs (AMD EPYC 9755).", "PBEsol single point, with a search for lower electronic states, in the DFT code, 4 runs (139 to 140 atoms): 26 to 44 s each on one H100.", "RPBE single point, with a search for lower electronic states, in the DFT code (139 atoms): 554 s on 16 vCPUs (AMD EPYC).", "RPBE single point, with a search for lower electronic states, in the DFT code, 2 runs (139 atoms): 28 to 43 s each on one H200.", "r²SCAN relaxation, 4 runs (139 to 140 atoms): 241 to 436 s each on 16 vCPUs (AMD EPYC, AMD EPYC 9755, Intel Xeon 6975P-C).", "r²SCAN relaxation, 2 runs (139 to 140 atoms): 15 s each on one H100.", "PBEsol single point, with a search for lower electronic states, in the DFT code (139 atoms): 40 s on one H200.", "RPBE single point, with a search for lower electronic states, in the DFT code, 3 runs (139 to 140 atoms): 40 to 49 s each on one H100."]}